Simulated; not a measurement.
{"formula": "Sr3Zn4Ga2", "space_group": "C2/m", "property": "Bader charges", "method": {"name": "r²SCAN, with Bader's analysis of the density", "program": "our DFT code", "known_error": "In our tests on over 100 crystals, our DFT code's and VASP's mean charges of an element differed by 0.01 e in the median, and by about 0.3 e at most, in perchlorates, where our DFT code's match a calculation with all the electrons."}, "notes": ["Sites are numbered by element in the order of the structure's list, and are given only where an element's atoms differ by 0.05 e or more.", "A Bader charge is not an oxidation state: in a salt it's usually smaller, and in an alloy it also counts how the atoms share the space.", "Our own script averages the atoms' charges, and gives any maximum of the density on a bond between two like atoms of a non-metal or metalloid to those atoms.", "Electrons between the atoms, as in an electride, count as an atom's unless the density has a maximum there."], "caution": "The crystal's structure or ground state is in some doubt; see the notes after the results.", "structure": {"cell": {"a": 11.382, "b": 4.437, "c": 8.993, "beta": 106.85}, "sites": [["Sr", "2a", 0, 0, 0], ["Sr", "4i", 0.3807, 0, 0.6256], ["Zn", "4i", 0.0881, 0, 0.6394], ["Zn", "4i", 0.2721, 0, 0.9266], ["Ga", "4i", 0.3076, 0, 0.2327]], "relaxed_in": "r²SCAN", "starting_structure": "a calculated one from the Alexandria database"}, "values": {"mean_charges_e": {"Sr": 1.28, "Zn": -0.57, "Ga": -0.78}, "charges_of_unlike_sites_e": {"Zn1": -0.68, "Zn2": -0.45}, "mean_basin_volumes_Å3": {"Sr": 21.7, "Zn": 24.2, "Ga": 27.7}}, "ground_state": {"method": "r²SCAN", "program": "our DFT code", "energy_above_hull_meV_per_atom": 56, "magnetic_order": "ferromagnetic", "kind_of_order_is_decided_in_this_method": false}, "notes_on_the_results": {"notes": ["The remaining notes are on the crystal's structure and ground state.", "Another structure of this formula, one from Alexandria in space group C2/m too but with its atoms arranged differently, lies 49 meV per atom below the crystal.", "The magnetic order is undecided, since no order with opposed spins was tried. DFT often gives a metal weak moments that the real one lacks, so this one's may not be real."]}, "run_times": {"this_property": ["Our DFT code, r²SCAN single point with Bader charges (9 atoms, 480 k-points, spin-polarised): 84 s on 16 vCPUs (Intel Xeon)."]}}